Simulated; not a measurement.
{"formula": "Hf2Mn3Ga", "space_group": "R-3m", "property": "magnetic moments under pressure", "method": {"name": "r²SCAN, from cells of slightly less and more volume with the shape and atoms relaxed, at 0 K", "program": "dft", "known_error": "In our tests of r²SCAN on three strongly magnetic metals, the net moment's fall with pressure was within 12% of the measured one in two of them, but three times too small in YFe₂, and in 29 crystals whose d ln m/d ln V was 1 or more, another meta-GGA found no magnetic order in half, and typically differed by a factor of two in the rest."}, "notes": ["r²SCAN can give V, Cr or Mn moments that are too large, or that the real metal lacks, and may then make it far too soft. In one test, on ten metals in which a third or more of the atoms were of those elements and had at least 1 μB, three bulk moduli were 24 to 43% below the measured ones, and the rest within 18%.", "The values leave out spin–orbit coupling.", "The remaining notes are on the crystal's structure and ground state.", "r²SCAN can give a metal moments that are too large, or that the real one lacks, and can choose the wrong order.", "r²SCAN's large moments on Mn made several metals' volumes over 5% too large in our tests."], "caution": "The crystal's structure or ground state is in some doubt; see the notes after the results.", "structure": {"cell": {"a": 5.166, "c": 12.635}, "sites": [["Hf", "6c", 0, 0, 0.3791], ["Mn", "9d", 0.5, 0, 0.5], ["Ga", "3a", 0, 0, 0]], "relaxed_in": "r²SCAN", "starting_structure": "a calculated one from the Alexandria database"}, "values": {"log_moment_slope_with_log_volume": 1.28, "hydrostatic_bulk_modulus_GPa": 99.1}, "ground_state": {"method": "r²SCAN", "program": "dft", "energy_above_hull_meV_per_atom": 14, "magnetic_order": "antiferromagnetic"}, "notes_on_the_results": {"notes": ["With 2% less and more volume (steps of 0.02 in ln V), and the shape and atoms relaxed, in the same magnetic order, the pressure changes by +2.05 and −1.91 GPa, which is a bulk modulus of 99.1 GPa. Each 1% of volume changes a by 0.36% and c by 0.29%.", "The integral of the spin density's size, which is 1.86 μB per atom, changes by −2.65% when squeezed and by +2.49% when stretched, so d ln m/d ln V is 1.28.", "The remaining notes are on the crystal's structure and ground state.", "A non-collinear magnetic order, of which none was calculated, is likely to be lower.", "In its magnetic order, a distortion strains the crystal by up to 2.0% and shifts atoms by up to 0.02 Å, which is averaged out in the structure that is given."]}, "run_times": {"this_property": ["r²SCAN relaxation in a fixed cell, 7 runs (12 atoms, 480 k-points, spin-polarised): from 30 s (1 step) to 65 s (2 steps) on 16 vCPUs (AMD EPYC), summing to 5.2 min."]}}